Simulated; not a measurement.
{"formula": "SrCu3Ag2", "space_group": "P6/mmm", "property": "orbital make-up of the electronic states", "method": {"name": "r²SCAN, with Löwdin's projections of the states", "program": "our DFT code", "known_error": "In our tests on 61 crystals, our DFT code and VASP agreed within 0.05 eV on a centre and 1 point on a share nine times in ten, but another choice of orbitals often changes a share by 10 to 60% of itself, and typically moves a centre by 0.1 eV, or by 0.3 for an early metal's d and 0.7 for a metal's p."}, "notes": ["Our DFT code projects the states on free atoms' orbitals, made orthogonal by Löwdin's method, and our own script averages over energy, so counts and shares are approximate.", "A shell's centre is the mean energy of the middle 80% of its filled states, over all its element's atoms, and its marks are the means around their 10% and 90% points. Its count includes its share of the bonds, so a formally empty shell has one too.", "Energies are from the Fermi level, and states are counted down to −12 eV. A shell may have gaps between its marks, so its centre is a mean and needn't be a level. Weight in a distant band can pull a mark far out, and the centre too.", "Densities of states are of both spins, and are converged to about 5%, except beside narrow peaks and in dips. Those at the Fermi level are averaged over about 0.1 eV, so beside a steep edge they take in its tail.", "The empty d shell of Sr is projected on for the shares, and not for the counts.", "The d shell of Sr is wide enough to take in part of the neighbours' states, so its weight at the Fermi level can be too high."], "caution": "Some of these results are doubtful; see the notes after them.", "values": {"filled_shells": {"Cu 3d": {"electrons_per_atom": 9.8, "centre_eV": -2.75, "lower_mark_eV": -3.8, "upper_mark_eV": -2.1}, "Ag 4d": {"electrons_per_atom": 9.9, "centre_eV": -5.44, "lower_mark_eV": -6.1, "upper_mark_eV": -3.8}}, "states_at_the_fermi_level_per_eV_per_atom": 0.39, "mean_states_per_eV_per_atom_in_ranges_from_the_fermi_level": {"−1.5 to 0 eV": 0.29, "−0.3 to 0 eV": 0.36, "0 to 0.3 eV": 0.41, "0 to 1.5 eV": 0.45}, "shares_at_the_fermi_level_percent": {"Sr 4d": 25, "Cu 3d": 15, "Ag 4d": 4, "the rest": 56}, "states_at_the_fermi_level_per_eV_per_atom_of_its_element": {"Sr 4d": 0.59, "Cu 3d": 0.12, "Ag 4d": 0.045}}, "structure": {"cell": {"a": 5.408, "c": 4.277}, "sites": [["Sr", "1a", 0, 0, 0], ["Cu", "3g", 0.5, 0, 0.5], ["Ag", "2c", "1/3", "2/3", 0]], "relaxed_in": "r²SCAN", "starting_structure": "a calculated one from the Open Quantum Materials Database"}, "ground_state": {"method": "r²SCAN", "program": "our DFT code", "energy_above_hull_meV_per_atom": 101, "magnetic_order": "none"}, "notes_on_the_results": {"notes": ["Within 1.5 eV of the Fermi level the density of states, per eV and atom and averaged over about 0.1 eV, is highest (0.56) at +0.95 eV. Within 1.5 eV of the Fermi level it is lowest (0.24) at −0.80 eV.", "The rest of the states lies in shells that aren't named, such as most elements' outer s, or in no orbital, as between the atoms. At the Fermi level it is so large that the named shells are a poor description. Most metals' empty p shells aren't projected on, so their neighbours' counts and shares take in part of that weight."]}, "run_times": {"this_property": ["Our DFT code, r²SCAN single point with density of states, 2 runs (6 atoms, 8×8×8 k-mesh, 2,940-point k-mesh for the density of states): 21 to 23 s each on 4 vCPUs (AMD EPYC).", "Of these, the runs added for the analysis of the shells (methods run: r²SCAN) used 92 vCPU-seconds.", "Of these, the runs added for the analysis of the Fermi level (methods run: r²SCAN) used 84 vCPU-seconds.", "A calculation may also rest on runs that weren't added for it."]}}